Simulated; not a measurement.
{"formula": "SrLa2O4", "space_group": "Fd-3m", "property": "point defect", "of": {"defect": "O vacancy"}, "method": {"name": "HSE06 supercell at one k-point, with the atoms held where r²SCAN left them after a search in PBEsol, and corrected for its size", "program": "VASP 6.6.1, with our DFT code for the band gap and the permittivities, and pydefect 0.10.1 for the correction", "known_error": "Seven anion vacancies' levels were 0.5 eV from measured ones on average."}, "notes": ["Charges from +2 to 0 were calculated, in a supercell of 56 atoms whose images lie 10.3 Å apart. There, at one mean-value k-point, away from Γ, VASP relaxed six defect structures with PBEsol, and then, with r²SCAN, the best at each charge that the defect held. A relaxation stops, often at its first step in the second functional, once it is predicted to gain under 4 meV more in the first or 8 meV in the second, and that gain is counted. One that runs out of steps may have up to 50 meV left. The size correction (after Kumagai and Oba) uses a static permittivity of 16.8.", "The remaining notes are on the crystal's structure and ground state.", "The gap in r²SCAN is typically 20 to 30% too narrow, by our tests."], "caution": "Some of these results are doubtful; see the notes after them.", "values": {"host_band_gap_eV": 5.14, "stable_charges": [2, 1, 0], "further_charges_may_be_stable": true, "transition_levels": [{"charges": "+2/+1", "above_valence_band_eV": 2.87, "below_conduction_band_eV": 2.28}, {"charges": "+1/0", "above_valence_band_eV": 4.09, "below_conduction_band_eV": 1.05}]}, "structure": {"origin_choice": 2, "cell": {"a": 10.321}, "sites": [["Sr", "8a", 0.125, 0.125, 0.125], ["La", "16d", 0.5, 0.5, 0.5], ["O", "32e", 0.264, 0.264, 0.264]], "relaxed_in": "r²SCAN", "starting_structure": "a calculated one from the Materials Project"}, "ground_state": {"method": "r²SCAN", "program": "our DFT code", "energy_above_hull_meV_per_atom": 72, "magnetic_order": "none"}, "notes_on_the_results": {"notes": ["VASP then ran HSE06 on three of the defect's structures and on the perfect cell, with the atoms held. Those are the states that were stable in r²SCAN or might become so, and the hybrid hasn't tested any other charge. The valence-band top is the perfect cell's highest level, moved by r²SCAN's step from its k-point to the true top, and the gap of 5.1 eV is HSE06's by our DFT code.", "As the Fermi level rises through the gap, the defect's charge goes from +2 to +1, then 0. (+2/+1) lies 2.87 eV above the valence-band top and 2.28 eV below the conduction-band bottom. (+1/0) lies 4.09 eV above the valence-band top and 1.05 eV below the conduction-band bottom. No negative state was found to be stable in the gap.", "Counting from the valence-band top, the study from r²SCAN's energies, in the same gap, has (+2/+1) at 2.81 eV; (+1/0) at 4.12 eV.", "At a charge of +2, its 3 nearest La (at first 2.44 Å away) move about 0.2 Å outwards, and its nearest Sr (at first 2.48 Å away) moves about 0.8 Å outwards. At a charge of +1, with one unpaired electron and 69% of the atoms' spin on one Sr and three La, its 3 nearest La (at first 2.44 Å away) move about 0.15 Å outwards, and its nearest Sr (at first 2.48 Å away) moves about 0.25 Å outwards. At a charge of 0, its 3 nearest La (at first 2.44 Å away) move about 0.1 Å outwards, and its nearest Sr (at first 2.48 Å away) moves about 0.2 Å outwards.", "Much of the conduction-band bottom lies on La, whose 4f levels r²SCAN misplaces, so the defect's levels are less sure than usual. No run was made at a negative charge, since the search stops where PBEsol shows no level of the defect's own for more electrons, so such a state isn't ruled out.", "HSE06 often makes so wide a gap too narrow, by a few tenths of an eV or, in the widest, by over 2 eV, so levels may lie further from one edge or both than is given, and one just inside the true gap may be missed.", "The remaining notes are on the crystal's structure and ground state.", "Another structure of this formula, one from the Materials Project in space group Pnma, lies 30 meV per atom below the crystal."]}, "run_times": {"this_property": ["Our DFT code, r²SCAN single point (14 atoms, 4×4×4 k-mesh): 8 s on 4 vCPUs (AMD EPYC).", "Our DFT code, HSE06 single point with band energies (14 atoms, 3×3×3 k-mesh, bands at 2 k-points): 36 s on 16 vCPUs (AMD EPYC).", "Our DFT code, r²SCAN single point with band energies (14 atoms, 4×4×4 k-mesh, bands at 4 k-points): 10 s on 4 vCPUs (AMD EPYC).", "Our DFT code, r²SCAN DFPT Γ-point phonons, permittivity and Born charges with their ground state (14 atoms, 4×4×4 k-mesh, further k-points of its own for the field's response): 31 s on 16 vCPUs (AMD EPYC).", "pydefect, finite-size charge corrections, 8 runs: 2 to 3 s each on 4 vCPUs, summing to 18 s.", "Its runs, timed or not, include those on the perfect crystal, and the semilocal search for the defect's structures."]}}